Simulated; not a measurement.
{"material": "amorphous Al₅₃Hf₄₇ oxynitride with 42% N", "nominal_atomic_percent": {"Al": 21.78, "Hf": 19.31, "N": 24.74, "O": 34.17}, "how_its_cells_were_made": "The learned potential PET-MAD-S 1.6 cooled 6 melts of about 101 atoms (starting temperature 4100 to 4400 K) at 90 to 97 K/ps, with its pressure corrected to DFT's, to 45% of their starting temperature, and then to 300 K in a few ps. VASP, in r²SCAN+rVV10 without spin, then relaxed each glass's atoms and volume at 0 K. Springs kept the hot anions from pairing. So fast a quench leaves more disorder than a real glass has, and the composition may really crystallise or unmix.", "cell": "Number 3 of 6. One cell's values scatter about the glass's.", "atoms_in_the_cell": {"Al": 21, "Hf": 20, "N": 25, "O": 34}, "structure": {"method": "A learned potential's quench, last relaxed in r²SCAN+rVV10 by our DFT code.", "cubic_cell_side_angstrom": 10.517, "positions_angstrom": {"Al": [[3.48, 4.7, 1.04], [5.88, 8.39, 4.97], [4.42, 8.13, 7.81], [4.89, 5.7, 3.58], [0.65, 8.72, 8.49], [2.01, 4.8, 3.87], [5.73, 2.94, 7.66], [3.34, 5.82, 8.68], [2.46, 10.16, 4.73], [4.21, 2.84, 3.7], [1.8, 6.27, 6.46], [8.38, 9.55, 4.49], [3.31, 3.62, 6.73], [4.33, 2.11, 0.66], [6.64, 3.95, 10.29], [7.67, 2.01, 1.66], [9.72, 6.09, 4.94], [0.2, 8.67, 5.43], [0.94, 6.5, 0.68], [9.81, 6.57, 7.86], [7.22, 8.74, 7.4]], "Hf": [[10.33, 1.17, 9.99], [7.78, 9.78, 1.46], [1.76, 2.14, 2.03], [1.27, 3.96, 9.32], [8.68, 3.87, 7.54], [6.24, 5.86, 7.75], [7.9, 7.15, 2.99], [5.07, 10.49, 2.87], [8.4, 7.06, 10.31], [2.81, 7.51, 2.79], [7.05, 2.99, 4.84], [5.34, 0.49, 6.03], [2.91, 0.69, 8.11], [10.03, 1.73, 4.3], [5.29, 7.48, 0.65], [0.27, 9.3, 2.35], [9.55, 4.15, 2.01], [6.01, 0.28, 9.71], [8.73, 0.73, 7.15], [2.72, 9.79, 0.45]], "N": [[6.78, 4.19, 6.62], [5.87, 7.66, 6.75], [6.9, 9.12, 3.22], [4.14, 8.96, 1.71], [9.13, 8.25, 1.53], [2.1, 4.7, 7.55], [9.13, 2.51, 5.94], [7.17, 9.76, 5.83], [1.06, 0.36, 1.07], [3.71, 1.47, 2.35], [7.44, 5.25, 9.26], [9.27, 7.87, 4.52], [4.35, 9.59, 4.68], [6.79, 8.86, 10.48], [0.52, 7.65, 6.94], [4.01, 0.68, 10.0], [1.56, 8.16, 1.21], [4.17, 2.03, 7.15], [5.57, 1.61, 4.35], [6.24, 0.93, 1.24], [8.42, 2.56, 3.24], [2.28, 5.51, 10.25], [1.47, 8.75, 4.05], [4.28, 6.18, 1.9], [4.75, 6.97, 9.27]], "O": [[5.07, 3.79, 0.61], [4.71, 9.89, 7.85], [3.12, 7.08, 7.3], [2.19, 10.44, 6.43], [1.42, 1.92, 8.8], [2.74, 3.01, 0.34], [7.43, 10.24, 8.36], [8.78, 0.91, 0.7], [1.41, 5.89, 2.44], [6.15, 6.82, 4.11], [8.87, 5.38, 3.55], [9.08, 5.63, 6.49], [3.32, 6.12, 4.39], [0.52, 3.35, 3.3], [4.61, 4.55, 7.96], [8.26, 7.53, 8.2], [3.03, 3.5, 5.0], [1.46, 0.97, 3.86], [3.05, 3.91, 2.65], [6.83, 1.7, 6.77], [0.18, 3.0, 0.6], [6.33, 2.45, 9.27], [5.57, 4.1, 3.8], [2.21, 9.33, 9.05], [10.43, 7.41, 9.52], [9.28, 0.0, 3.24], [9.85, 10.29, 5.67], [7.89, 3.57, 0.93], [0.89, 5.58, 5.07], [9.12, 2.16, 8.62], [7.04, 6.45, 1.27], [10.16, 10.21, 8.55], [9.79, 5.73, 0.79], [10.12, 4.9, 8.63]]}}, "density": {"method": "The volume that VASP's r²SCAN+rVV10 gave after the learned potential's quench.", "known_error": "It was 4% from the measured density (root mean square) in 45 oxide glasses and dense films.", "g_per_cm3": 7.18}, "thermal_conductivity": {"method": "Calculated by the harmonic theory of Allen and Feldman, in r²SCAN+rVV10 without spin, by our plane-wave PAW DFT code. That relaxed the cell's atoms again at its volume, to 0.003 eV/Å, and found its force constants by perturbation theory, at 500 eV and Γ. They were interpolated to 4×4×4 wavevectors, with the long-ranged forces of the Born charges. A mode's diffusivity sums its couplings to the others by the heat flux, and we gave that sum's delta function a Gaussian's standard deviation of 1.4 meV, which is four spacings of the lower half of the modes. The modes have Bose–Einstein statistics, and the structure is frozen at every temperature. Anharmonicity, the long free paths of sound waves, any electrons' heat and a film's interfaces are left out.", "known_error": "It usually reads low, and it failed its check on films. For about 55 bulk oxide glasses at room temperature, it gave a median 0.8 of the measured value, and 0.65 to 1.1 for eight in ten. About a quarter of those were measured as diffusivities, which we multiplied by our own heat capacities. For 19 oxide and nitride films the median was 0.8 too, but that range was 0.5 to 1.6, and it predicted the changes between one laboratory's films no better than assuming none. In–Zn and In–Ga–Zn oxides read 0.45 to 0.75, and no oxide of Hf or Zr could be checked. Other temperatures are nearly unchecked, and the cold values can be much lower still, as Si₃N₄'s was at 100 K.", "at_300_k_w_per_m_k": 0.904, "along_x_y_and_z_at_300_k_w_per_m_k": [0.925, 0.884, 0.901], "by_temperature_w_per_m_k": {"100 K": 0.368, "150 K": 0.547, "200 K": 0.698, "250 K": 0.816, "300 K": 0.904, "400 K": 1.02, "500 K": 1.09, "600 K": 1.13}}, "dielectric_response": {"method": "Perturbation theory in r²SCAN+rVV10 by our DFT code, on a shifted 2×2×2 mesh, with the ions' part from the harmonic modes at Γ. One soft mode can dominate that part in a cell.", "known_error": "These weren't themselves checked against measurements. In 356 oxide cells both constants were a median 2% above those of a method in VASP, whose static constant erred by about 25% against measured oxides. That one was 1.6 to 1.8 times too high for five of nine films with much La or Zr, and only 0.4 to 0.6 of the four highest measured constants, those of Nb₂O₅, SrTa₂O₆, LaLuO₃ and a bismuth borate.", "electronic_dielectric_constant": 4.75, "static_dielectric_constant": 18.7, "mean_born_charges_e": {"Al": 2.9, "Hf": 4.69, "N": -2.91, "O": -2.41}}, "run_times": ["r²SCAN+rVV10 relaxation, perturbation theory with a field and Allen–Feldman sums in our DFT code (100 atoms): 634 s on 16 vCPUs (AMD EPYC)."]}